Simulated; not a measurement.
{"formula": "Y2Ru3Ge5", "space_group": "Ibam", "property": "Seebeck coefficient against doping and temperature", "of": {"carriers": "holes"}, "method": {"name": "Boltzmann equation at a constant relaxation time, on r²SCAN's bands with spin–orbit coupling", "program": "The DFT code and BoltzTraP2 26.3.1", "known_error": "In our tests on six undoped semimetals at 300 K, it had the wrong sign in four, and missed the measured coefficients by 9 to 177 μV/K. In later tests with the DFT code on ScAs and WSi₂, whose bands overlap by over 1 eV, it had the right signs, and missed their small coefficients by up to 7 μV/K. Our only test on a doped crystal whose bands overlap by over 0.1 eV in r²SCAN was Cu₃SbSe₄, which is really a semiconductor, and there it missed measured coefficients by up to 340 μV/K."}, "notes": ["BoltzTraP2 interpolated the bands from 722 k-points that symmetry leaves distinct, and misses further points near the edges by about 3 meV.", "Each mass is that of one parabolic band with as many holes and the same conductivity or Seebeck coefficient. Those are of the holes alone, and count the undoped crystal's own among them.", "The values without an axis are for grains of all orientations side by side.", "While one sign of carrier conducts, the coefficient depends on how the relaxation time changes with energy, and not on its length. The second set of values has scattering in proportion to the density of states, which in doped crystals missed measurements by more, nearly always falling short, and sometimes had the wrong sign. Among undoped semimetals it had the measured sign in CoSi, NbP, NbAs, TaAs and ScAs, but on r²SCAN's bands not in Fe₂VAl.", "Doping only moves the Fermi level in the static crystal's bands, which is crude at 10²¹ per cm³. Phonon drag and polarons are left out, and whether the crystal can be so doped or so heated isn't calculated."], "caution": "Some of these results are doubtful; see the notes after them.", "structure": {"cell": {"a": 9.82, "b": 12.41, "c": 5.753}, "sites": [["Y", "8j", 0.2311, 0.3613, 0], ["Ru", "4a", 0, 0, 0.25], ["Ru", "8j", 0.0923, 0.6469, 0], ["Ge", "4b", 0.5, 0, 0.25], ["Ge", "8g", 0, 0.208, 0.25], ["Ge", "8j", 0.1741, 0.0889, 0]], "relaxed_in": "r²SCAN", "starting_structure": "a calculated one from the Materials Project"}, "values": {"net_doping_per_cm3": [1e+18, 1e+19, 1e+20, 1e+21], "seebeck_coefficient_microvolt_per_K": {"300 K": [7, 8, 20, 25], "600 K": [9, 10, 14, 29], "900 K": [10, 10, 11, 20]}, "seebeck_coefficient_with_scattering_by_density_of_states_microvolt_per_K": {"300 K": [0, 0, -4, -17], "600 K": [1, 1, -2, -22], "900 K": [2, 2, 0, -19]}, "seebeck_coefficient_by_axis_microvolt_per_K": {"a": {"300 K": [4, 6, 26, 27], "600 K": [10, 10, 16, 36], "900 K": [15, 15, 17, 29]}, "b": {"300 K": [-9, -8, 6, 48], "600 K": [3, 4, 10, 51], "900 K": [5, 5, 9, 41]}, "c": {"300 K": [11, 11, 20, 20], "600 K": [10, 10, 14, 20], "900 K": [7, 7, 8, 10]}}, "conductivity_over_relaxation_time_1e18_per_ohm_m_s": {"300 K": [38, 38, 39, 63], "600 K": [47, 47, 47, 57], "900 K": [52, 52, 52, 56]}, "conductivity_over_relaxation_time_by_axis_1e18_per_ohm_m_s": {"a": {"300 K": [33, 33, 34, 62], "600 K": [44, 44, 45, 56], "900 K": [50, 50, 50, 55]}, "b": {"300 K": [12, 12, 11, 19], "600 K": [15, 15, 15, 19], "900 K": [18, 18, 18, 20]}, "c": {"300 K": [69, 70, 72, 110], "600 K": [81, 81, 82, 96], "900 K": [87, 87, 87, 92]}}, "undoped_seebeck_coefficient_microvolt_per_K": {"300 K": 7, "600 K": 9, "900 K": 10}, "undoped_seebeck_coefficient_with_scattering_by_density_of_states_microvolt_per_K": {"300 K": 0, "600 K": 1, "900 K": 2}, "undoped_seebeck_coefficient_by_axis_microvolt_per_K": {"a": {"300 K": 4, "600 K": 10, "900 K": 15}, "b": {"300 K": -10, "600 K": 3, "900 K": 5}, "c": {"300 K": 10, "600 K": 10, "900 K": 7}}, "undoped_conductivity_over_relaxation_time_1e18_per_ohm_m_s": {"300 K": 38, "600 K": 47, "900 K": 52}, "undoped_conductivity_over_relaxation_time_by_axis_1e18_per_ohm_m_s": {"a": {"300 K": 33, "600 K": 44, "900 K": 50}, "b": {"300 K": 12, "600 K": 15, "900 K": 18}, "c": {"300 K": 69, "600 K": 81, "900 K": 87}}, "undoped_carriers_of_each_sign_per_cm3": {"300 K": 1.9e+20, "600 K": 3.6e+20, "900 K": 6.2e+20}, "fermi_level_below_the_valence_band_top_eV": {"300 K": [0.21, 0.21, 0.22, 0.32], "600 K": [0.21, 0.21, 0.22, 0.3], "900 K": [0.21, 0.21, 0.21, 0.29]}, "conductivity_mass_in_electron_masses": {"300 K": [0.24, 0.24, 0.26, 0.47], "600 K": [0.38, 0.38, 0.4, 0.61], "900 K": [0.6, 0.6, 0.62, 0.81]}, "seebeck_mass_in_electron_masses": {"300 K": [1.0, 1.0, 1.1, 1.1], "600 K": [1.1, 1.1, 1.1, 1.1], "900 K": [1.1, 1.1, 1.1, 1.0]}, "highest_power_factor_over_relaxation_time_1e10_W_per_m_K2_s": {"300 K": 7.2, "600 K": 4.9, "900 K": 2.3}, "doping_at_that_power_factor_per_cm3": {"300 K": 5e+20, "600 K": 9e+20, "900 K": 1e+21}, "seebeck_coefficient_at_that_power_factor_microvolt_per_K": {"300 K": 38, "600 K": 30, "900 K": 20}, "overlap_of_these_bands_eV": 0.35}, "ground_state": {"method": "r²SCAN", "program": "dft", "energy_above_hull_meV_per_atom": 0, "magnetic_order": "none"}, "notes_on_the_results": {"notes": ["The undoped crystal's own electrons and holes change the coefficient by 10 μV/K or more up to 10²⁰ per cm³ at 300 K, up to 10²¹ at 600 K and up to 10²¹ at 900 K, and the second set's often at heavier doping and lower temperature too. Those values hang on the overlap, and on giving electrons and holes the same relaxation time. HSE06 gives these bands no gap.", "The bands have an overlap of 0.35 eV, against an overlap of 0.39 eV without spin–orbit coupling. A narrow gap or an overlap can change much with the method, and these results with it.", "Within 0.3 eV of their top, the valence bands have maxima at a point near k = (0, 1, 0.33) (2 valleys), at a point near k = (0.29, 0, 0.51) (4 valleys, 0.20 eV lower) and at a point near k = (0.49, 0.5, 0.46) (4 valleys, 0.23 eV lower). Here k is in the reciprocal axes of the conventional cell. Valleys with a barrier of under 15 meV between them count as one.", "If the real crystal has a gap, even HSE06 may leave it too narrow or closed, since the structure was relaxed without one, which can move the bonds that set it.", "The undoped values hang on the overlap, and the coefficient above all on the assumption that electrons and holes have the same relaxation time.", "The highest power factor is sought among the dopings of 10¹⁷ to 10²¹ per cm³ that give the coefficient the carriers' own sign, and leave the Fermi level within 0.5 eV of the overlap. At 900 K it is still rising at one of those limits. At 300, 600 and 900 K its coefficient is under 100 μV/K in size, so the carriers' own conduction of heat would leave a poor thermoelectric.", "The remaining notes are on the crystal's structure and ground state.", "Learned potentials relaxed some other structures of this formula and put them higher, and DFT didn't calculate them, so one may still be lower."]}, "run_times": {"this_property": ["r²SCAN+SOC single point with band energies, 7 runs (20 atoms, 192 k-points): from 2.0 min (bands at 30 k-points) to 3.7 min (bands at 133 k-points) on 16 vCPUs (Intel Xeon), summing to 21 min.", "BoltzTraP2, band interpolation and Boltzmann transport (20 atoms, 17 bands, 722 irreducible k-points): 17 s on 4 vCPUs (AMD EPYC).", "BoltzTraP2, band interpolation and search for valleys (20 atoms, 17 bands, 722 irreducible k-points): 12 s on 4 vCPUs (AMD EPYC).", "Together these used 5.6 vCPU-hours."]}}